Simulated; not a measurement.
{"property": "binding energies and charge levels of a defect pair", "host": "rock-salt MgO", "formula": "MgO", "space_group": "Fm-3m", "defect": "F on a site of O next to Ti on a site of Mg", "symbol": "F_O–Ti_Mg", "method": "The defects' values and the gaps are calculated by DFT, and not measured. The main ones are the hybrid HSE06's, with PBE0's and r²SCAN's beside them where those were obtained. The program is the DFT code, a plane-wave PAW code, at 420 eV, with one mean-value k-point in each supercell. In every functional the cell is held at r²SCAN's lattice, and the host's sites and the distances between them are r²SCAN's. At each charge r²SCAN relaxed many starts in the small cell (sites, bonds made or broken, spins and random moves), and the best of those in the main cell. HSE06 then relaxed the best few at the charges that might be stable, with further starts where a carrier might settle on one atom. PBE0, whose gap is wider, relaxed HSE06's lowest states again. Charged cells have Kumagai and Oba's correction (Phys. Rev. B 89, 195205), by our own code, with the static permittivity. Band edges are the perfect crystal's in the same functional, a hybrid's from a coarse mesh plus r²SCAN's change to a fine one, and they aren't shifted to the measured gap. As a check of the size, r²SCAN's lowest structures were relaxed again in the large cell. There is no spin–orbit coupling, dispersion term or vibrational energy. Each run's spin is collinear and fixed. Open shells with no net spin were tried only on dangling bonds in a covalent crystal, or where some moments had turned over by themselves. Holes on separate anions were mostly tried only with parallel spins, so their net spin is undecided.", "known_error": "Against 60 measured levels of pairs, most of them in Si and none a deep one in an oxide, this method's HSE06 missed by 0.09 eV on average and by at most 0.42, so close levels or spins may be in the wrong order, and 14 of the 60 came out metastable or at or beyond a band's edge. Against 18 measured binding energies HSE06 missed by 0.21 eV on average and by at most 0.74, nearly always binding too strongly. Other functionals' values weren't checked against measurements. Levels in wide-gap oxides and nitrides are probably less sure, since they move with the share of exact exchange. The large cell moved about 95% of r²SCAN's levels and bindings by 0.09 eV or less, though it tends to move a layered host's further. Searching 61 defects again, with three times the random moves, found a lower state in HSE06 for 5 of them, by 0.2 to 0.5 eV, and at 7 of 183 stable charges.", "definitions": "The two parts are nearest neighbours of their kinds of site, and an interstitial lies beside its partner or on an atom beside it. A binding energy is the separate parts' energy less the pair's, so it's positive where they attract. At a fixed charge the parts share it in the cheapest way that their counted states allow, which may leave a hole (h⁺) or an electron (e⁻) to the crystal. At a given Fermi level each has its own stable charge, and electrons come and go at that level. A neutral defect is the lowest of its neutral state and its charged ones with their carriers given to the crystal, at the band's edge or self-trapped. Each charge has the lowest sites, shape and spin that were found for it, so a level may join states on unlike sites. Levels are thermodynamic. Stable charges, structures and unlabelled values are HSE06's. A level at or just beyond an edge is of a localised state, and may lie inside the real gap, above all where HSE06's is too narrow. Another functional's values are for the same charges, from its own valence band, and may lie outside its own gap. They're left out where no such state was obtained in it, or its lowest isn't counted. A state isn't counted if a carrier has over 30% of its weight spread on the far half of the atoms, so shallow, hydrogen-like levels are missing, and such a donor or acceptor shows as charged across the gap. Nor is one in which the host breaks down at an extreme charge, by joining its anions with more holes than the parts bring or by further atoms leaving their sites, though most that have a milder charge's shape do count, as do most pairs with v_O at +2. Such states weren't searched in full. A state's energy is its cell's less the perfect cell's, with its electrons exchanged at the valence band's top and no reservoir for its atoms. Its nearest atoms are in Å from its middle. An atom's moment is the spin in its share of the cell, which can be a neighbour's dangling bond's. A small v is a vacancy.", "notes_with_values_in_HSE06_unless_they_name_another_method": ["Some of these results are doubtful; see the notes after them."], "band_gap_eV": {"HSE06": 6.54, "PBE0": 7.28, "r2SCAN": 5.68}, "binding_energies": {"at_fixed_charge": [{"reaction": "F_O(+1) + Ti_Mg(+2) → F_O–Ti_Mg(+3)", "binding_eV": {"HSE06": -1.21, "PBE0": -1.21, "r2SCAN": -1.22, "r2SCAN_in_the_large_cell": -1.2}}, {"reaction": "F_O(+1) + Ti_Mg(+1) → F_O–Ti_Mg(+2)", "binding_eV": {"HSE06": -0.69, "PBE0": -0.7, "r2SCAN": -0.68, "r2SCAN_in_the_large_cell": -0.67}}, {"reaction": "F_O(+1) + Ti_Mg(0) → F_O–Ti_Mg(+1)", "binding_eV": {"HSE06": 0.01, "PBE0": 0.01, "r2SCAN": 0.03, "r2SCAN_in_the_large_cell": 0.02}}, {"reaction": "F_O(+1) + Ti_Mg(0) + e⁻ → F_O–Ti_Mg(0)", "binding_eV": {"HSE06": 0.32}}], "by_fermi_level_in_HSE06": [{"fermi_level": "the valence band's top", "reaction": "F_O(+1) + Ti_Mg(+2) → F_O–Ti_Mg(+3)", "binding_eV": {"HSE06": -1.21}}, {"fermi_level": "mid-gap", "reaction": "F_O(+1) + Ti_Mg(+1) → F_O–Ti_Mg(+2)", "binding_eV": {"HSE06": -0.69}}, {"fermi_level": "the conduction band's bottom", "reaction": "F_O(+1) + Ti_Mg(0) + e⁻ → F_O–Ti_Mg(0)", "binding_eV": {"HSE06": 0.32}}], "between_neutral_defects_in_HSE06": {"binding_eV": {"HSE06": 0.32}, "with_their_carriers_in_the_crystal": ["F_O(+1)"]}, "further_apart_in_r2SCAN": {"charge": 3, "about": "Some pairings beyond nearest neighbours, on the nearest pair's kinds of site, each relaxed once at its spin, with no search. A negative energy means that it's bound more strongly.", "pairings": [{"sites_apart_Å": 3.64, "energy_above_the_nearest_pair_eV": {"r2SCAN": -0.52}}, {"sites_apart_Å": 4.7, "energy_above_the_nearest_pair_eV": {"r2SCAN": -0.56}}]}}, "stable_charges_in_HSE06": [3, 2, 1, 0], "charge_transition_levels": [{"transition": "(+3/+2)", "above_valence_band_eV": {"HSE06": 2.56, "PBE0": 2.93, "r2SCAN": 2.06, "r2SCAN_in_the_large_cell": 2.08}, "below_conduction_band_in_HSE06_eV": 3.98}, {"transition": "(+2/+1)", "above_valence_band_eV": {"HSE06": 4.25, "PBE0": 4.63, "r2SCAN": 3.52, "r2SCAN_in_the_large_cell": 3.53}, "below_conduction_band_in_HSE06_eV": 2.29}, {"transition": "(+1/0)", "above_valence_band_eV": {"HSE06": 6.23, "PBE0": 6.62, "r2SCAN": 5.31, "r2SCAN_in_the_large_cell": 5.32}, "below_conduction_band_in_HSE06_eV": 0.31}], "levels_at_or_just_beyond_an_edge_in_HSE06": [{"transition": "(0/-1)", "above_valence_band_eV": {"HSE06": 6.83, "r2SCAN": 6.11}, "below_conduction_band_in_HSE06_eV": -0.28}], "parts_alone": {"F_O": {"stable_charges_in_HSE06": [1], "charge_transition_levels": [], "levels_at_or_just_beyond_an_edge_in_HSE06": [{"transition": "(+1/-1)", "above_valence_band_eV": {"HSE06": 6.85, "PBE0": 7.25, "r2SCAN": 6.15, "r2SCAN_in_the_large_cell": 6.15}, "below_conduction_band_in_HSE06_eV": -0.31, "below_conduction_band_in_PBE0_eV": 0.03}]}, "Ti_Mg": {"stable_charges_in_HSE06": [2, 1, 0], "charge_transition_levels": [{"transition": "(+2/+1)", "above_valence_band_eV": {"HSE06": 3.08, "PBE0": 3.45, "r2SCAN": 2.6, "r2SCAN_in_the_large_cell": 2.61}, "below_conduction_band_in_HSE06_eV": 3.46}, {"transition": "(+1/0)", "above_valence_band_eV": {"HSE06": 4.95, "PBE0": 5.34, "r2SCAN": 4.23, "r2SCAN_in_the_large_cell": 4.23}, "below_conduction_band_in_HSE06_eV": 1.59}]}}, "states": [{"method": "HSE06", "charge": 3, "stable_for_fermi_levels_eV": [0.0, 2.56], "net_spin_μB": 0, "structure": "One Ti lies on a 6-fold site of Mg, with 5 O at 1.82 to 1.95 Å and 1 F at 2.27 Å. One F lies on a 6-fold site of O, with 5 Mg at 2.21 to 2.26 Å, 1 Ti at 2.27 Å and 4 O at 2.83 Å. Those two atoms are 2.27 Å apart.", "energy_eV": {"HSE06": -824.542}, "of_which_Kumagai_Oba_correction_eV": 1.819, "nearest_atoms": ["Ti 0.00 0.00 -1.14", "F 0.00 0.00 1.14", "O 0.00 0.00 -2.96", "O -1.94 0.00 -0.93", "O 0.00 -1.94 -0.93", "O 1.94 0.00 -0.92", "O 0.00 1.94 -0.93", "Mg 2.21 0.00 1.20", "Mg -2.21 0.00 1.20", "Mg 0.00 2.21 1.20", "Mg 0.00 -2.21 1.20", "Mg 0.00 0.00 3.40", "O -2.07 2.07 1.14", "O 2.07 2.07 1.14", "O 2.07 -2.07 1.14", "O -2.07 -2.07 1.14"]}, {"method": "HSE06", "charge": 2, "stable_for_fermi_levels_eV": [2.56, 4.25], "net_spin_μB": 1, "structure": "One Ti lies on a 6-fold site of Mg, with 5 O at 1.99 to 2.08 Å and 1 F at 2.21 Å. One F lies on a 6-fold site of O, with 1 Ti at 2.21 Å and 5 Mg at 2.21 to 2.23 Å. Those two atoms are 2.21 Å apart. Its largest moments, in μB, are 0.88 on Ti.", "energy_eV": {"HSE06": -821.981}, "of_which_Kumagai_Oba_correction_eV": 0.872, "nearest_atoms": ["Ti 0.00 0.00 -1.11", "F 0.00 0.00 1.11", "O 1.99 0.00 -0.98", "O -1.99 0.00 -0.98", "O 0.00 0.00 -3.10", "O 0.00 2.08 -1.00", "O 0.00 -2.08 -1.00", "Mg 0.00 0.00 3.32", "Mg 2.22 0.00 1.13", "Mg -2.22 0.00 1.13", "Mg 0.00 2.23 1.11", "Mg 0.00 -2.23 1.11", "O 2.07 -2.07 1.09", "O 2.07 2.07 1.09", "O -2.07 2.07 1.08", "O -2.07 -2.07 1.08", "O 2.08 0.00 3.18", "O -2.08 0.00 3.18", "O 0.00 2.08 3.17", "O 0.00 -2.08 3.17"]}, {"method": "HSE06", "charge": 1, "stable_for_fermi_levels_eV": [4.25, 6.23], "net_spin_μB": 2, "structure": "One F lies on a 6-fold site of O, with 5 Mg at 2.10 to 2.22 Å and 1 Ti at 2.24 Å. One Ti lies on a 6-fold site of Mg, with 5 O at 2.13 to 2.16 Å and 1 F at 2.24 Å. Those two atoms are 2.24 Å apart. Its largest moments, in μB, are 1.67 on Ti.", "energy_eV": {"HSE06": -817.728}, "of_which_Kumagai_Oba_correction_eV": 0.258, "nearest_atoms": ["F 0.00 -1.12 0.00", "Ti 0.00 1.12 0.00", "Mg 0.00 -3.22 0.00", "O -2.13 1.08 0.00", "O 0.00 1.08 -2.13", "O 0.00 1.08 2.13", "O 2.13 1.08 0.00", "O 0.00 3.28 0.00", "Mg 0.00 -1.01 2.22", "Mg -2.22 -1.01 0.00", "Mg 0.00 -1.01 -2.22", "Mg 2.22 -1.01 0.00", "O 0.00 -3.09 2.09", "O -2.08 -3.09 0.00", "O 2.09 -3.09 0.00", "O 0.00 -3.09 -2.09", "O -2.08 -1.00 2.08", "O -2.08 -1.00 -2.08", "O 2.08 -1.00 2.08", "O 2.08 -1.00 -2.08"]}, {"method": "HSE06", "charge": 0, "stable_for_fermi_levels_eV": [6.23, 6.54], "net_spin_μB": 3, "structure": "One F lies 0.37 Å from a 6-fold site of O, with 5 Mg at 2.00 to 2.44 Å and 1 Ti at 2.28 Å. One Ti lies on a 6-fold site of Mg, with 5 O at 2.22 to 2.23 Å and 1 F at 2.28 Å. Those two atoms are 2.28 Å apart. Its largest moments, in μB, are 2.16 on Ti and 0.12 on F.", "energy_eV": {"HSE06": -811.5}, "of_which_Kumagai_Oba_correction_eV": 0, "nearest_atoms": ["F -0.12 -1.13 -0.12", "Ti 0.12 1.13 0.12", "Mg 0.07 -3.11 0.07", "Mg 0.08 -0.91 -2.14", "Mg -2.14 -0.91 0.08", "O 0.08 1.17 -2.10", "O -2.10 1.17 0.08", "O 2.34 1.25 0.08", "O 0.08 1.25 2.34", "O 0.11 3.36 0.11", "Mg 2.29 -0.84 0.10", "Mg 0.10 -0.84 2.29", "O 0.09 -3.01 -2.03", "O -2.03 -3.01 0.09", "O -2.03 -0.91 -2.03", "Mg 2.18 1.21 2.19", "O 2.16 -2.97 0.09", "O 0.09 -2.97 2.16"], "next_state_found": {"method": "HSE06", "higher_by_eV": {"HSE06": 0.36}, "net_spin_μB": 1, "structure": "One F lies 0.50 Å from a 6-fold site of O, with 5 Mg at 1.96 to 2.55 Å and 1 Ti at 2.31 Å. One Ti lies on a 6-fold site of Mg, with 5 O at 2.19 to 2.22 Å and 1 F at 2.31 Å. Those two atoms are 2.31 Å apart. Its largest moments, in μB, are 1.31 on Ti, -0.12 on Mg and -0.12 on Mg."}}, {"method": "HSE06", "charge": -1, "stable_for_fermi_levels_eV": null, "net_spin_μB": 2, "structure": "One F lies 0.75 Å from a 6-fold site of O, with 3 Mg at 1.87 to 2.03 Å, 1 Ti at 2.28 Å and 1 O at 2.43 Å. One Ti lies on a 6-fold site of Mg, with 5 O at 2.23 to 2.29 Å, 1 F at 2.28 Å and 2 Mg at 2.83 Å. Those two atoms are 2.28 Å apart. Its largest moments, in μB, are 1.87 on Ti.", "energy_eV": {"HSE06": -804.675}, "of_which_Kumagai_Oba_correction_eV": 0.099}], "search": {"charges_tried": [-3, -2, -1, 0, 1, 2, 3, 4], "r2SCAN_relaxations_in_the_small_cell": 365, "r2SCAN_relaxations_in_the_main_cell": 39, "HSE06_relaxations": 10}, "host_crystal": {"lattice": "relaxed in r²SCAN", "primitive_cell_Å": ["2.1022 -2.1022 0.0000", "-2.1022 0.0000 -2.1022", "2.1022 2.1022 0.0000"], "atoms_Å": ["Mg 0.0000 0.0000 0.0000", "O 2.1022 0.0000 0.0000"], "static_permittivity_in_r2SCAN_xx_yy_zz": [9.8, 9.8, 9.8], "supercells": {"small": {"atoms": 78, "nearest_image_Å": 9.9}, "main": {"atoms": 160, "nearest_image_Å": 12.6, "matrix": [[1, 4, 5], [-1, -2, 3], [3, -2, -1]], "k_point": [0.23, -0.23, -0.25]}, "large": {"atoms": 350, "nearest_image_Å": 16}}}, "notes_on_the_results": {"notes_with_values_in_HSE06_unless_they_name_another_method": ["F_O–Ti_Mg(-1) has another spin within 0.1 eV, so its spin is undecided."]}, "run_times": ["search of many r²SCAN relaxations, four at a time, in the small cell, 12 runs (78 atoms): 538 to 1,633 s each on 16 vCPUs (AMD EPYC).", "r²SCAN relaxation, in the main cell, 43 runs: 43 to 285 s each on 8 vCPUs (AMD EPYC, Intel Xeon).", "HSE06 band edges, in the primitive cell (2 atoms): 10 s on 32 vCPUs (AMD EPYC).", "r²SCAN band edges, in the primitive cell, 2 runs (2 atoms): 6 to 21 s each on 32 vCPUs (AMD EPYC).", "HSE06 relaxation, in the main cell, 11 runs: 5 to 16 s each on one H100.", "r²SCAN relaxation, in the large cell, 5 runs: 6 to 10 s each on one H100.", "PBE0 relaxation, in the main cell, 5 runs: 5 to 9 s each on one H100.", "PBE0 band edges, in the primitive cell (2 atoms): 7 s on 32 vCPUs (AMD EPYC)."]}